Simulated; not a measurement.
{"formula": "Li2CN2", "space_group": "I4/mmm", "property": "Seebeck coefficient against doping and temperature", "of": {"carriers": "holes"}, "method": {"name": "Boltzmann equation at a constant relaxation time, on r²SCAN's bands with spin–orbit coupling", "program": "The DFT code and BoltzTraP2 26.3.1", "known_error": "In our only tests with gaps over 1 eV in r²SCAN, on three oxides and TiCoSb, whose gaps reach 2.2 eV, it fell short of all 14 measured coefficients, typically by a third."}, "notes": ["BoltzTraP2 interpolated the bands from 192 k-points that symmetry leaves distinct, and misses further points near the edges by about 1 meV.", "Each mass is that of one parabolic band with as many holes and the same conductivity or Seebeck coefficient.", "The values without an axis are for grains of all orientations side by side.", "While one sign of carrier conducts, the coefficient depends on how the relaxation time changes with energy, and not on its length. The second set of values has scattering in proportion to the density of states, which in doped crystals missed measurements by more, nearly always falling short, and sometimes had the wrong sign.", "Doping only moves the Fermi level in the static crystal's bands, which is crude at 10²¹ per cm³. Phonon drag and polarons are left out, and whether the crystal can be so doped or so heated isn't calculated.", "The remaining notes are on the crystal's structure and ground state.", "The gap in r²SCAN is typically 20 to 30% too narrow, by our tests."], "caution": "Some of these results are doubtful; see the notes after them.", "structure": {"cell": {"a": 3.656, "c": 8.705}, "sites": [["Li", "4d", 0, 0.5, 0.25], ["C", "2a", 0, 0, 0], ["N", "4e", 0, 0, 0.141]], "relaxed_in": "r²SCAN", "starting_structure": "a measured one from the Crystallography Open Database"}, "values": {"net_doping_per_cm3": [1e+18, 1e+19, 1e+20, 1e+21], "seebeck_coefficient_microvolt_per_K": {"300 K": [624, 427, 235, 81], "600 K": [716, 518, 322, 142], "900 K": [770, 572, 374, 187]}, "seebeck_coefficient_with_scattering_by_density_of_states_microvolt_per_K": {"300 K": [562, 366, 183, 50], "600 K": [660, 462, 268, 97], "900 K": [712, 514, 317, 133]}, "seebeck_coefficient_by_axis_microvolt_per_K": {"a": {"300 K": [629, 431, 238, 83], "600 K": [720, 522, 326, 146], "900 K": [775, 577, 380, 192]}, "c": {"300 K": [623, 425, 233, 80], "600 K": [714, 516, 320, 141], "900 K": [768, 569, 372, 185]}}, "conductivity_over_relaxation_time_1e18_per_ohm_m_s": {"300 K": [0.021, 0.21, 2.1, 20], "600 K": [0.02, 0.2, 2.0, 19], "900 K": [0.019, 0.19, 1.8, 18]}, "conductivity_over_relaxation_time_by_axis_1e18_per_ohm_m_s": {"a": {"300 K": [0.0093, 0.093, 0.93, 9.0], "600 K": [0.009, 0.09, 0.9, 8.7], "900 K": [0.0086, 0.086, 0.85, 8.2]}, "c": {"300 K": [0.045, 0.45, 4.5, 41], "600 K": [0.042, 0.42, 4.2, 39], "900 K": [0.039, 0.39, 3.8, 36]}}, "fermi_level_below_the_valence_band_top_eV": {"300 K": [-0.12, -0.06, 0.01, 0.13], "600 K": [-0.3, -0.18, -0.05, 0.11], "900 K": [-0.5, -0.32, -0.14, 0.07]}, "conductivity_mass_in_electron_masses": {"300 K": [1.3, 1.3, 1.3, 1.4], "600 K": [1.4, 1.4, 1.4, 1.5], "900 K": [1.5, 1.5, 1.5, 1.6]}, "seebeck_mass_in_electron_masses": {"300 K": [2.8, 2.8, 2.8, 2.8], "600 K": [2.8, 2.8, 2.8, 2.8], "900 K": [2.8, 2.8, 2.8, 2.9]}, "highest_power_factor_over_relaxation_time_1e10_W_per_m_K2_s": {"300 K": 15, "600 K": 38, "900 K": 62}, "doping_at_that_power_factor_per_cm3": {"300 K": 4e+20, "600 K": 1e+21, "900 K": 1e+21}, "seebeck_coefficient_at_that_power_factor_microvolt_per_K": {"300 K": 136, "600 K": 142, "900 K": 187}, "gap_of_these_bands_eV": 4.06}, "ground_state": {"method": "r²SCAN", "program": "dft", "energy_above_hull_meV_per_atom": 0, "magnetic_order": "none"}, "notes_on_the_results": {"notes": ["The bands have a gap of 4.06 eV, against a gap of 4.06 eV without spin–orbit coupling.", "Within 0.3 eV of their top, the valence bands have maxima at the zone-boundary point k = (0, 0, 1) (one valley, shared by 2 bands). Here k is in the reciprocal axes of the conventional cell. Valleys with a barrier of under 15 meV between them count as one.", "The highest power factor is sought among the dopings of 10¹⁷ to 10²¹ per cm³ that give the coefficient the carriers' own sign, and leave the Fermi level within 0.5 eV of the gap. At 600 and 900 K it is still rising at one of those limits.", "The remaining notes are on the crystal's structure and ground state.", "Learned potentials relaxed some other structures of this formula and put them higher, and DFT didn't calculate them, so one may still be lower."]}, "run_times": {"this_property": ["r²SCAN+SOC single point with band energies, 3 runs (5 atoms, 147 k-points): from 7 s (bands at 66 k-points) to 8 s (bands at 103 k-points) on 4 vCPUs (AMD EPYC), summing to 22 s.", "BoltzTraP2, band interpolation and Boltzmann transport (5 atoms, 3 bands, 192 irreducible k-points): 6 s on 4 vCPUs (AMD EPYC).", "BoltzTraP2, band interpolation and search for valleys (5 atoms, 3 bands, 192 irreducible k-points): 3 s on 4 vCPUs (AMD EPYC).", "Together these used 2.1 vCPU-minutes."]}}